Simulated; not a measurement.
{"formula": "Y2WO6", "space_group": "P2_12_12_1", "property": "pair of antisites", "of": {"defect": "W and Y on each other's sites", "charge": 0}, "method": {"name": "r²SCAN supercell, relaxed in a fixed cell", "program": "dft", "known_error": "It wasn't checked against measurement; in our tests larger cells changed it by up to 0.52 eV, and may change it by more where the two atoms aren't neighbours or leave their sites."}, "notes": ["Two nearby atoms of unlike elements, from among W and Y, were exchanged in a supercell of 144 atoms that repeats every 10.0 Å, and all atoms were relaxed in the fixed cell.", "Only the neutral defect was calculated, though in a crystal with a gap a charged one may cost less.", "An element's sites are numbered in the order in which the structure lists them.", "The values leave out spin–orbit coupling.", "The remaining notes are on the crystal's structure and ground state.", "A real form can lie above another if it is made at high pressure or temperature. DFT can also misrank two forms, as r²SCAN puts rutile above anatase, and hcp Co above bcc.", "In a wide-gap oxide of Ti, V, Nb, Ta, Mo or W, the gap in r²SCAN is typically 0 to 15% below the measured edge of absorption, by our tests."], "structure": {"cell": {"a": 5.231, "b": 8.58, "c": 20.807}, "sites": [["Y", "4a", 0.0083, 0.2478, 0.3006], ["Y", "4a", 0.0397, 0.7447, 0.932], ["Y", "4a", 0.0426, 0.0859, 0.0652], ["Y", "4a", 0.0886, 0.1041, 0.8347], ["W", "4a", 0.0142, 0.4773, 0.811], ["W", "4a", 0.0674, 0.4812, 0.0569], ["O", "4a", 0.1228, 0.8266, 0.6331], ["O", "4a", 0.1025, 0.8171, 0.4014], ["O", "4a", 0.179, 0.6218, 0.753], ["O", "4a", 0.1786, 0.1092, 0.3804], ["O", "4a", 0.1851, 0.0456, 0.502], ["O", "4a", 0.2074, 0.4517, 0.6212], ["O", "4a", 0.2139, 0.3793, 0.5025], ["O", "4a", 0.2081, 0.1263, 0.6407], ["O", "4a", 0.2262, 0.3181, 0.7784], ["O", "4a", 0.2407, 0.3249, 0.016], ["O", "4a", 0.2279, 0.4455, 0.3711], ["O", "4a", 0.2456, 0.0283, 0.2503]], "relaxed_in": "r²SCAN", "starting_structure": "a measured one from the Crystallography Open Database"}, "values": {"energy_to_exchange_two_nearby_atoms_eV": 2.76}, "ground_state": {"method": "r²SCAN", "program": "dft", "energy_above_hull_meV_per_atom": 25, "magnetic_order": "none"}, "notes_on_the_results": {"notes": ["The cheapest pair is W2–Y4 (3.45 Å), whose exchange takes 2.76 eV.", "The mean distance to the atoms that were nearest to each site goes from 1.89 to 2.20 Å with Y on W2's site (5 O) and from 2.29 to 2.01 Å with W on Y4's site (7 O, which end at 1.82 to 2.13 Å). The distances that shorten by 0.4 Å or more, to under 3.6 Å, are 1 O–W from 2.24 to 1.82 Å, 1 O–Y from 2.84 to 2.40 Å, 1 O–W from 3.73 to 3.28 Å, 1 O–O from 2.95 to 2.50 Å, 2 O–O from 3.05 to 2.58 Å, 1 O–O from 3.26 to 2.56 Å and 5 more, which may include new bonds.", "The crystal's gap in r²SCAN is 3.74 eV, and the swap leaves 2.0 electrons in it, about 0.4 eV above the valence band. Its empty levels lie down to about 0.1 eV under the conduction band, and further filled levels lie up to about 0.2 eV above the valence band.", "A learned potential (PET-OMat) gave DFT its first guesses, and found no other low minimum by pushing the atoms around this pair, leaving aside any in which it goes back. Also relaxed: W2–Y2 (3.45 Å), 0.07 eV higher; W1–Y4 (3.26 Å), 0.15 eV higher; W1–Y2 (3.41 Å), 0.23 eV higher; W2–Y2 (3.42 Å), 0.42 eV higher; W2–Y2 (3.63 Å), 0.68 eV higher; W2–Y3 (3.40 Å), 0.89 eV higher; W2–Y3 (3.78 Å), 1.39 eV higher. Further pairs were relaxed only with that potential, which puts W2–Y4 (3.61 Å), W2–Y3 (3.60 Å), W1–Y1 (3.62 Å) and 4 more higher, though it can misrank them.", "The remaining notes are on the crystal's structure and ground state.", "The crystal lies 25 meV per atom above another structure of this formula, one from the Materials Project in space group P2/c."]}, "run_times": {"this_property": ["Choice of a supercell: 1 s on 16 vCPUs (Intel Xeon).", "The learned potential PET-OMat, relaxations of a supercell with an antisite pair (144 atoms, 15 defect positions): 6.0 min on 16 vCPUs (AMD EPYC).", "r²SCAN relaxation in a fixed cell, 9 runs (144 atoms, 4 k-points): from 67 s (9 steps) to 98 s (12 steps) on 16 vCPUs (AMD EPYC), summing to 12 min.", "r²SCAN single point, 19 runs: from 19 s (72 atoms, 16 k-points) to 95 s (144 atoms, 4 k-points, spin-polarised) on 16 vCPUs (AMD EPYC), summing to 20 min.", "Together these used 10 vCPU-hours.", "Its runs, timed or not, include those on the perfect crystal."]}}